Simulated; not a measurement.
{"formula": "VMoIrSi", "space_group": "F-43m", "property": "relaxed structure and formation energy", "method": {"name": "r²SCAN", "program": "dft", "known_error": "On alloys and other crystals with few anions or none in our tests, it missed measured formation enthalpies by 0.05 eV per atom and volumes by 1.5% on average. Its competing phases and elements may have used any of our builds. Put on one zero, their energies agreed within 0.13 meV per atom in nine of ten, but about one magnetic run in fifty ended in another state."}, "notes": ["A learned potential took the relaxation's first steps, and DFT finished it. No distortion of lower symmetry was looked for, except any that an order of spins or orbitals brings, so the crystal may be unstable against one.", "The values with spin–orbit coupling rest on a further run, with no atom moved. All the others leave it out.", "The hull is built from a list of measured and predicted phases of these elements, in the same method. Most of those were relaxed by a learned potential and then loosely by DFT, which in a few left the potential's cell as it was.", "In our tests the cohesive energies of 22 transition metals missed by 0.4 eV per atom on average, and a compound carries its elements' errors in proportion.", "The states at the Fermi level are averaged over about 0.1 eV.", "Our list of phases has no other structure of this formula, so none was compared."], "structure": {"cell": {"a": 5.999}, "sites": [["V", "4a", 0, 0, 0], ["Mo", "4c", 0.25, 0.25, 0.25], ["Ir", "4d", 0.75, 0.75, 0.75], ["Si", "4b", 0.5, 0.5, 0.5]], "relaxed_in": "r²SCAN", "before_relaxation": {"source": "a calculated one from the Alexandria database", "space_group": "F-43m", "cell": {"a": 6.041}, "sites": [["V", "4a", 0, 0, 0], ["Mo", "4c", 0.25, 0.25, 0.25], ["Ir", "4d", 0.75, 0.75, 0.75], ["Si", "4b", 0.5, 0.5, 0.5]]}}, "values": {"formation_energy_eV_per_atom": -0.514, "energy_above_hull_meV_per_atom": 96, "cohesive_energy_eV_per_atom": 6.04, "band_gap_eV": 0.0, "states_at_fermi_level_per_eV_per_atom": 0.24, "unenhanced_sommerfeld_coefficient_mJ_per_K2_per_mol_of_atoms": 0.57, "density_g_per_cm3": 11.3, "volume_Å3_per_atom": 13.49, "magnetic_order": "none", "formation_energy_with_spin_orbit_eV_per_atom": -0.509, "band_gap_with_spin_orbit_eV": 0.0, "states_at_fermi_level_with_spin_orbit_per_eV_per_atom": 0.24, "dimensions_of_bonding": 3, "is_polar": false, "nearest_neighbours_Å": {"Mo–Si": 2.6, "V–Ir": 2.6, "V–Mo": 2.6}, "neighbours": {"V": "4 Mo at 2.60 Å, 4 Ir at 2.60 Å and 6 Si at 3.00 Å", "Mo": "4 V at 2.60 Å, 4 Si at 2.60 Å and 6 Ir at 3.00 Å", "Ir": "4 V at 2.60 Å, 4 Si at 2.60 Å and 6 Mo at 3.00 Å", "Si": "4 Mo at 2.60 Å, 4 Ir at 2.60 Å and 6 V at 3.00 Å"}, "lowest_mixture_of_other_formulas": [{"formula": "VIrSi", "space_group": "Pnma", "share_of_atoms": 0.5, "formation_energy_eV_per_atom": -0.799, "structure_is_by_analogy": true}, {"formula": "Mo3Si", "space_group": "Pm-3n", "share_of_atoms": 0.333, "formation_energy_eV_per_atom": -0.329, "structure_is_from": "the Materials Project"}, {"formula": "VIr", "space_group": "Cmmm", "share_of_atoms": 0.167, "formation_energy_eV_per_atom": -0.605, "structure_is_from": "the Materials Project"}], "energy_above_that_mixture_meV_per_atom": 96}, "notes_on_the_results": {"notes": ["The formation energy is relative to bcc V, bcc Mo, fcc Ir and diamond Si.", "No lower state came from starting with parallel or opposed spins.", "It has no gap, as the valence and conduction bands overlap, by at least 0.66 eV.", "With spin–orbit coupling it has no gap, as the valence and conduction bands overlap by at least 0.68 eV. Without it there is none, as they overlap by at least 0.66 eV. The two overlaps come from different k-points, so a change in them needn't all be the coupling's."]}, "run_times": {"relaxation_and_ground_state": ["The learned potential PET-OMat, first guess at the structure, which DFT may not use (4 atoms): 6 s on 4 vCPUs (AMD EPYC).", "r²SCAN single point, 8 runs: from 7 s (4 atoms, 9×9×9 k-mesh, light settings) to 44 s (8 atoms, 432 k-points, spin-polarised, light settings) on 4 vCPUs (Intel Xeon), summing to 2.1 min.", "r²SCAN relaxation, 2 runs (4 atoms): 9 s (9×9×9 k-mesh, 5 steps) and 26 s (16×16×16 k-mesh, 4 steps) on 4 vCPUs (Intel Xeon).", "r²SCAN single point with band energies, 4 runs (4 atoms, 9×9×9 k-mesh): from 6 s (bands at 19 k-points) to 14 s (bands at 414 k-points) on 4 vCPUs (Intel Xeon), summing to 38 s.", "r²SCAN single point with density of states (4 atoms, 14×14×14 k-mesh): 13 s on 4 vCPUs (Intel Xeon).", "r²SCAN+SOC single point with density of states (4 atoms, 14×14×14 k-mesh): 5 s on 16 vCPUs (AMD EPYC).", "r²SCAN+SOC single point with band energies (4 atoms, 14×14×14 k-mesh, bands at 8 k-points): 27 s on 4 vCPUs (Intel Xeon).", "Together these used 18 vCPU-minutes."]}}